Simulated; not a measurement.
{"formula": "Sc5Sb4Te", "space_group": "I4/m", "property": "electric field gradients and quadrupole couplings", "method": {"name": "r²SCAN+rVV10", "program": "our DFT code", "known_error": "In our tests on 74 crystals, 83 quadrupole couplings of various elements lay typically 10% from the measured ones, and within 25% four times in five, though small ones can be far off."}, "notes": ["The gradients are for atoms at rest. Vzz is the tensor's principal value of largest size. A coupling is the size of eQVzz/h, for the isotope's tabulated quadrupole moment Q (Stone, IAEA, INDC(NDS)-0833, 2021). A site's number counts its element's sites in the structure's order.", "Spin–orbit coupling is left out, which can move the gradients at and beside Sb and Te. In our tests it moved some heavy elements' by next to nothing, and Bi's in Bi₂Se₃ by over half."], "caution": "Some of these results are doubtful; see the notes after them.", "values": {"sites": {"Sc1": {"Vzz_1e21_V_per_m2": 1.93, "asymmetry": 0.0, "isotope": "45Sc", "quadrupole_coupling_size_MHz": 10.3, "highest_NQR_line_MHz": 2.2}, "Sc2": {"Vzz_1e21_V_per_m2": 1.01, "asymmetry": 0.07, "isotope": "45Sc", "quadrupole_coupling_size_MHz": 5.4, "highest_NQR_line_MHz": 1.16}, "Sb": {"Vzz_1e21_V_per_m2": -1.35, "asymmetry": 0.08, "Vzz_axis": "at right angles to c (towards a neighbouring Sc)", "isotope": "121Sb", "quadrupole_coupling_size_MHz": 17.8, "highest_NQR_line_MHz": 5.33}, "Te": {"Vzz_1e21_V_per_m2": -1.44, "asymmetry": 0.0}}}, "structure": {"cell": {"a": 9.265, "c": 5.855}, "sites": [["Sc", "2a", 0, 0, 0], ["Sc", "8h", 0.194, 0.3985, 0], ["Sb", "8h", 0.1018, 0.7014, 0], ["Te", "2b", 0, 0, 0.5]], "relaxed_in": "r²SCAN+rVV10", "starting_structure": "a guess, made by putting other elements into another crystal's structure, and relaxing or resizing it with learned potentials"}, "ground_state": {"method": "r²SCAN+rVV10", "program": "our DFT code", "energy_above_hull_meV_per_atom": 2, "magnetic_order": "none"}, "notes_on_the_results": {"notes": ["Among the atoms of Sb, Vzz lies along 2 different directions.", "By Löwdin's projections, Sb's p orbital along the axis of Vzz holds 1.37 electrons, and the two across it 1.37 each on average. These counts move charge from anions to cations, so they compare only between sites with like neighbours, and to about 0.03 electron. In our tests an imbalance of under 0.2 electron followed the gradient poorly.", "At Sc1, Sc2 and Te, a coarser mesh of k-points may change the gradient by up to a quarter, or by 0.04 × 10²¹ V/m² where it is small.", "The remaining notes are on the crystal's structure and ground state.", "An estimate puts this formula's other structure higher. It rests on a stored DFT result in VASP's r²SCAN, shifted by a fit to the scale of our DFT code's r²SCAN+rVV10. Only the shift depends on a structure that a learned potential relaxed."]}, "run_times": {"this_property": ["Our DFT code, r²SCAN+rVV10 single point with electric field gradients, 2 runs (10 atoms): 11 s (768 k-points) and 22 s (2,048 k-points) on 16 vCPUs (AMD EPYC).", "Our DFT code, r²SCAN+rVV10 single point (10 atoms, 360 k-points): 12 s on 16 vCPUs (AMD EPYC).", "Together these used 12 vCPU-minutes."]}}